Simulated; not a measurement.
{"formula": "NaMnCl4", "space_group": "C2/c", "property": "one free layer's structure and bands, and the energy to peel it off the crystal", "method": {"name": "r²SCAN+U+rVV10 (U = 1.7 eV on Mn), with HSE06 for the gap that is marked so", "program": "dft", "known_error": "Layers with moments or a Hubbard U are all but untested against measurement, and in our tests of r²SCAN+rVV10 on others its exfoliation energies lay within the wide scatter of measurements for three crystals and 35% under the one measurement for a fourth, the gaps of 11 monolayers were on average a fifth narrower than tunnelling spectra give on a substrate (which itself narrows them), and the ionisation energies of three dichalcogenides were within 0.15 eV of the usual values on a substrate, so that with the narrow gaps their affinities came out 0.4 to 0.6 eV too large, while wide-gap BN's ionisation energy was 1.5 eV too small. Those tests were all without HSE06."}, "notes": ["The gap is called direct or indirect in the zone of the layer's magnetic cell.", "The layer's gap and levels depend on the Hubbard U, and on the program: in our tests on three such layers, two programs' gaps differed by 0.03 to 0.5 eV.", "The layer's values leave out spin–orbit coupling.", "The free layer keeps the order of spins that it has within the crystal, and no other was tried.", "The shortest contact between the crystal's layers is Cl–Cl.", "The layer was relaxed with about 14 Å of vacuum between its images, keeping its symmetry, and wasn't tested for distortions or unstable vibrations. Its cell is converged to about 0.3% by its stress, with any steps made between relaxations in fixed cells.", "The space group and the ground state are the bulk crystal's, as are the sizes of the errors in the later notes, though their warnings about the method hold for the layer too.", "The remaining notes are on the crystal's structure and ground state.", "In our tests on five chlorides and bromides, the gap in r²SCAN with a U was up to 1.5 eV too narrow.", "r²SCAN+U+rVV10 can choose the wrong magnetic order, or give one to a crystal that really has none."], "caution": "Some of these results are doubtful; see the notes after them.", "values": {"exfoliation_energy_meV_per_Å2": 11.3, "exfoliation_energy_meV_per_atom": 47, "layer_band_gap_eV": 1.66, "layer_gap_is_direct": true, "layer_valence_top_at": "Γ", "layer_conduction_bottom_at": "Γ", "layer_band_gap_hse06_eV": 2.76, "layer_ionisation_energy_eV": 8.16, "layer_electron_affinity_eV": 6.5, "layer_magnetic_order": "antiferromagnetic", "layer_thickness_between_outermost_nuclei_Å": 2.79, "layer_strain_when_freed_percent": {"least": -0.2, "greatest": 0.0}, "layer_spacing_in_the_crystal_Å": 5.64, "shortest_contact_between_layers_Å": 3.49}, "structure": {"free_layer": {"layer_group_in_its_standard_setting": "p2/b11", "cell": {"a": 7.479, "b": 13.365, "gamma": 90.01}, "columns": ["element", "x", "y", "height_Å", "moment_within_its_sphere_μB"], "atoms": [["Na", 0.4961, 0.75, -0.001, 0.0], ["Na", 0.9961, 0.75, -0.001, 0.0], ["Na", 0.0039, 0.2499, 0.001, 0.0], ["Na", 0.5039, 0.2499, 0.001, 0.0], ["Mn", 0.25, 0.0, 0.0, -3.76], ["Mn", 0.25, 0.5, 0.0, 3.76], ["Mn", 0.75, 0.0, 0.0, 3.76], ["Mn", 0.75, 0.5, 0.0, -3.76], ["Cl", 0.0396, 0.0724, -1.393, 0.07], ["Cl", 0.4604, 0.5724, -1.393, -0.07], ["Cl", 0.5396, 0.0724, -1.393, -0.07], ["Cl", 0.9604, 0.5724, -1.393, 0.07], ["Cl", 0.2472, 0.861, -1.33, 0.04], ["Cl", 0.7472, 0.861, -1.33, -0.04], ["Cl", 0.2528, 0.3609, -1.328, -0.04], ["Cl", 0.7528, 0.3609, -1.328, 0.04], ["Cl", 0.2472, 0.6391, 1.328, -0.04], ["Cl", 0.7472, 0.6391, 1.328, 0.04], ["Cl", 0.2528, 0.139, 1.33, 0.04], ["Cl", 0.7528, 0.139, 1.33, -0.04], ["Cl", 0.0396, 0.4275, 1.393, -0.07], ["Cl", 0.4604, 0.9275, 1.393, 0.07], ["Cl", 0.5396, 0.4275, 1.393, 0.07], ["Cl", 0.9604, 0.9275, 1.393, -0.07]], "relaxed_in": "r²SCAN+U+rVV10 (U = 1.7 eV on Mn)"}, "bulk_crystal": {"cell": {"a": 15.344, "b": 3.746, "c": 11.657, "beta": 122.59}, "sites": [["Na", "4e", 0, 0.2426, 0.25], ["Mn", "4c", 0.25, 0.25, 0], ["Cl", "8f", 0.0849, 0.2557, 0.955], ["Cl", "8f", 0.2033, 0.1727, 0.3323]], "relaxed_in": "r²SCAN+U+rVV10 (U = 1.7 eV on Mn)", "starting_structure": "a calculated one from the Alexandria database"}}, "ground_state": {"method": "r²SCAN+U+rVV10", "program": "dft", "energy_above_hull_meV_per_atom": 7, "magnetic_order": "antiferromagnetic"}, "notes_on_the_results": {"notes": ["Where the edges lie is less sure than the gap, since other valleys may come close.", "In HSE06, by the DFT code, at the same positions and without spin–orbit coupling, the layer's gap is 2.76 eV. The crystal's gap in HSE06 is 2.50 eV.", "The cell given is the layer's magnetic one, with 2 times the area of its chemical cell.", "Its electrons with a Hubbard U keep the orbitals that they fill in the crystal.", "The remaining notes are on the crystal's structure and ground state.", "Learned potentials relaxed some other structures of this formula and put them higher, and DFT didn't calculate them, so one may still be lower."]}, "run_times": {"this_property": ["r²SCAN+U+rVV10 single point, 12 runs (24 atoms, spin-polarised): from 13 s (30 k-points) to 21 s (6 k-points, cell with vacuum) on 16 vCPUs (AMD EPYC), summing to 3.0 min.", "r²SCAN+U+rVV10 relaxation in a fixed cell, 5 runs (24 atoms, 6 k-points, spin-polarised, cell with vacuum): from 26 s (4 steps) to 32 s (3 steps) on 16 vCPUs (AMD EPYC), summing to 2.4 min.", "r²SCAN+U+rVV10 single point with band energies, 2 runs (24 atoms, 6 k-points, spin-polarised, cell with vacuum): 58 s (bands at 20 k-points) and 2.0 min (bands at 49 k-points) on 16 vCPUs (AMD EPYC).", "HSE06 single point with band energies, 2 runs (24 atoms, spin-polarised): 33 s (18 k-points, bands at 2 k-points) and 45 s (4 k-points, bands at 1 k-point, cell with vacuum) on 32 vCPUs (AMD EPYC).", "Together these used 2.9 vCPU-hours."]}}